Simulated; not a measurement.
{"formula": "C17H18O4S", "space_group": "P2_1", "property": "relaxed structure and formation energy", "method": {"name": "r²SCAN+rVV10", "program": "dft", "known_error": "On molecular and organic crystals with hydrogen in our tests, none with a Hubbard U, it put 14 formation energies 0.1 eV per atom below their measured enthalpies, and made volumes 5% too small, on average. Its competing phases and elements may have used any of our builds. Put on one zero, their energies agreed within 0.13 meV per atom in nine of ten, but about one magnetic run in fifty ended in another state."}, "notes": ["The hull is built from a list of measured and predicted phases of these elements, in the same method. Most of those were relaxed by a learned potential and then loosely by DFT, which in a few left the potential's cell as it was.", "The formation energy leaves out zero-point energy, which matters with so much hydrogen.", "The cohesive energy is relative to free atoms, and not to free molecules.", "An organic compound can lie far above the hull and still keep, since its bonds change only over high barriers.", "The groups are judged by their atoms' distances, and leave out bonds to metals.", "A label such as C1 counts that element's sites, in the structure's order.", "The formation energy is relative to graphite, H₂ molecules, O₂ molecules and orthorhombic S₈.", "Our list of phases has no other structure of this formula, so none was compared.", "In a crystal of molecules, the gap in r²SCAN+rVV10 was typically 35 to 45% narrower than by G₀W₀ in our tests."], "values": {"formation_energy_eV_per_atom": -0.22, "energy_above_hull_meV_per_atom": 180, "cohesive_energy_eV_per_atom": 4.91, "band_gap_eV": 3.73, "gap_is_direct": false, "least_direct_gap_eV": 3.75, "density_g_per_cm3": 1.44, "volume_Å3_per_atom": 9.16, "magnetic_order": "none", "covalent_groups_of_non_metals_per_formula_unit": {"C17H18O4S": 1}, "dimensions_of_bonding": 0, "is_polar": true, "nearest_neighbours_Å": {"H–O": 0.97, "C–H": 1.08, "C–C": 1.39, "C–O": 1.42, "O–S": 1.44}, "neighbours": {"C1 and C3": "2 H at 1.09 Å (106 to 109° apart) and 2 C at 1.50 to 1.52 Å (C–C–C 107 to 113°)", "C2, C5, C7, C9, C13, C14, C15 and C17": "1 H at 1.08 to 1.09 Å and 2 C at 1.39 to 1.40 Å (C–C–C 119 to 121°)", "C4 and C11": "1 H at 1.09 to 1.10 Å, 1 O at 1.42 to 1.48 Å and 2 C at 1.50 to 1.53 Å", "C6, C10 and C12": "3 C at 1.40 to 1.51 Å", "C8": "2 C at 1.39 Å (122° apart) and 1 S at 1.75 Å", "C16": "3 H at 1.09 Å and 1 C at 1.49 Å", "H1, H2, H3, H4, H5, H6, H7, H8, H9, H10, H11, H12, H13, H14, H16, H17 and H18": "1 C at 1.08 to 1.10 Å", "H15": "1 O at 0.97 Å, facing 1 O at 1.97 Å (O–H···O 160°)", "O1 and O3": "1 S at 1.44 to 1.45 Å", "O2": "1 C at 1.48 Å and 1 S at 1.58 Å (C–O–S 115°)", "O4": "1 H at 0.97 Å and 1 C at 1.42 Å", "S": "3 O (1 at 1.44, 1 at 1.45 and 1 at 1.58 Å) and 1 C at 1.75 Å"}, "lowest_mixture_of_other_formulas": [{"formula": "C", "share_of_atoms": 0.362}, {"formula": "CH4", "space_group": "I-43m", "share_of_atoms": 0.312, "formation_energy_eV_per_atom": -0.258, "structure_is_from": "the Materials Project"}, {"formula": "H2O", "space_group": "R-3", "share_of_atoms": 0.3, "formation_energy_eV_per_atom": -1.067, "structure_is_from": "the Materials Project"}, {"formula": "S", "share_of_atoms": 0.025}], "energy_above_that_mixture_meV_per_atom": 180}, "structure": {"cell": {"a": 5.669, "b": 8.191, "c": 15.794, "beta": 92.43}, "sites": [["C", "2a", 0.0257, 0.0173, 0.4155], ["C", "2a", 0.0364, 0.2339, 0.9845], ["C", "2a", 0.057, 0.5, 0.6771], ["C", "2a", 0.1223, 0.3238, 0.6912], ["C", "2a", 0.1124, 0.4695, 0.438], ["C", "2a", 0.1369, 0.4358, 0.5248], ["C", "2a", 0.1294, 0.2407, 0.0671], ["C", "2a", 0.1601, 0.1489, 0.9243], ["C", "2a", 0.2746, 0.413, 0.3817], ["C", "2a", 0.3189, 0.3318, 0.5533], ["C", "2a", 0.3425, 0.2766, 0.6447], ["C", "2a", 0.3437, 0.165, 0.0901], ["C", "2a", 0.3728, 0.0704, 0.9454], ["C", "2a", 0.4647, 0.3182, 0.4115], ["C", "2a", 0.4625, 0.0787, 0.0283], ["C", "2a", 0.4463, 0.1769, 0.1786], ["C", "2a", 0.4823, 0.2753, 0.4964], ["H", "2a", 0.0352, 0.0443, 0.5843], ["H", "2a", 0.0267, 0.7467, 0.3296], ["H", "2a", 0.0402, 0.1463, 0.4324], ["H", "2a", 0.0837, 0.0354, 0.2817], ["H", "2a", 0.0346, 0.3056, 0.115], ["H", "2a", 0.1297, 0.7928, 0.0332], ["H", "2a", 0.2039, 0.967, 0.4237], ["H", "2a", 0.2115, 0.5762, 0.692], ["H", "2a", 0.2532, 0.444, 0.3151], ["H", "2a", 0.3615, 0.1432, 0.6459], ["H", "2a", 0.3349, 0.2505, 0.2183], ["H", "2a", 0.3784, 0.7328, 0.8205], ["H", "2a", 0.3722, 0.5178, 0.9545], ["H", "2a", 0.376, 0.6963, 0.4803], ["H", "2a", 0.4056, 0.7827, 0.2667], ["H", "2a", 0.4664, 0.0057, 0.8974], ["H", "2a", 0.4046, 0.7758, 0.6316], ["H", "2a", 0.467, 0.0564, 0.2077], ["O", "2a", 0.1321, -0.0039, 0.7783], ["O", "2a", 0.171, 0.2958, 0.7828], ["O", "2a", 0.2049, 0.6657, 0.1822], ["O", "2a", 0.4514, 0.8477, 0.3161], ["S", "2a", 0.0475, 0.1398, 0.8198]], "relaxed_in": "r²SCAN+rVV10", "before_relaxation": {"source": "a measured one from the Crystallography Open Database", "space_group": "P2_1", "cell": {"a": 5.79, "b": 8.489, "c": 15.979, "beta": 92.85}, "sites": [["C", "2a", 0.0207, 0, 0.4192], ["C", "2a", 0.0495, 0.2473, 0.9857], ["C", "2a", 0.0556, 0.4858, 0.6731], ["C", "2a", 0.1224, 0.3171, 0.6892], ["C", "2a", 0.1218, 0.4493, 0.4371], ["C", "2a", 0.1423, 0.4197, 0.5232], ["C", "2a", 0.1511, 0.2495, 0.0663], ["C", "2a", 0.1573, 0.1665, 0.9238], ["C", "2a", 0.2768, 0.3879, 0.3826], ["C", "2a", 0.3149, 0.3179, 0.5531], ["C", "2a", 0.3386, 0.2706, 0.6449], ["C", "2a", 0.3568, 0.171, 0.0851], ["C", "2a", 0.3629, 0.087, 0.941], ["C", "2a", 0.4536, 0.293, 0.4136], ["C", "2a", 0.4601, 0.0899, 0.0218], ["C", "2a", 0.4681, 0.1752, 0.1728], ["C", "2a", 0.4711, 0.2563, 0.4976], ["H", "2a", 0.0019, 0.0132, 0.5846], ["H", "2a", 0.0083, 0.7472, 0.3305], ["H", "2a", 0.0322, 0.1129, 0.4343], ["H", "2a", 0.0723, 0.0164, 0.2914], ["H", "2a", 0.0783, 0.3057, 0.1091], ["H", "2a", 0.0923, 0.8008, 0.0266], ["H", "2a", 0.1767, 0.9531, 0.428], ["H", "2a", 0.189, 0.556, 0.6863], ["H", "2a", 0.2614, 0.411, 0.3244], ["H", "2a", 0.3604, 0.154, 0.6491], ["H", "2a", 0.3667, 0.2313, 0.2101], ["H", "2a", 0.3828, 0.7297, 0.828], ["H", "2a", 0.3992, 0.535, 0.9659], ["H", "2a", 0.4089, 0.6881, 0.4818], ["H", "2a", 0.4206, 0.8022, 0.273], ["H", "2a", 0.4361, 0.0315, 0.898], ["H", "2a", 0.4363, 0.7528, 0.623], ["H", "2a", 0.4925, 0.0673, 0.1932], ["O", "2a", 0.0907, 0.011, 0.7827], ["O", "2a", 0.1695, 0.2931, 0.7804], ["O", "2a", 0.2035, 0.6972, 0.178], ["O", "2a", 0.462, 0.8479, 0.3179], ["S", "2a", 0.0331, 0.1579, 0.8219]]}}, "measured": ["Measured at 180 K: a = 5.790 Å, b = 8.489 Å, c = 15.979 Å and β = 92.85° (source paper unknown; COD 1567234). The relaxed volume is 6.6% smaller. In the measured cell, the relaxed fractional coordinates put the farthest atom 0.31 Å from its measured place."], "notes_on_the_results": {"notes": ["DFT reaches this structure both by itself and after a learned potential has taken the relaxation's first steps. No distortion of lower symmetry was looked for, except any that an order of spins or orbitals brings, so the crystal may be unstable against one.", "Its volume ends 7% smaller than in the measured structure from which it began. The calculation leaves out thermal and zero-point expansion.", "The strongest bonds, judged by their lengths, form separate C₁₇H₁₈O₄S groups, and the shortest contact between those is H–O at 1.97 Å. Between atoms other than H it is O–O at 2.90 Å.", "No moments survive from a start with parallel spins.", "The band gap is indirect, from a point near k = (0.17, 0, 0.17) to the zone-boundary point k = (0.5, 0, 0). The least direct gap lies at Γ. Here k is in the reciprocal axes of the conventional cell."]}, "run_times": {"relaxation_and_ground_state": ["The learned potential PET-MAD, first guess at the structure, which DFT may not use (80 atoms): 38 s on 4 vCPUs (Intel Xeon).", "r²SCAN+rVV10 single point, 2 runs (80 atoms, 12 k-points, spin-polarised): 15 s each on 16 vCPUs (AMD EPYC).", "r²SCAN+rVV10 relaxation, 4 runs (80 atoms): from 27 s (12 k-points, 2 steps) to 70 s (60 k-points, 2 steps) on 16 vCPUs, summing to 2.9 min.", "r²SCAN+rVV10 single point with band energies, 2 runs (80 atoms, 12 k-points): 30 s (bands at 34 k-points) and 91 s (bands at 57 k-points) on 16 vCPUs.", "Together these used 89 vCPU-minutes."]}}